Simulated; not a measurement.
{"formula": "TaSe2", "space_group": "P6_3mc", "property": "magnetic ordering temperature, exchange couplings and magnons", "method": {"name": "r²SCAN linear response, with a classical Monte Carlo", "program": "The DFT code and UppASD 6.0.2"}, "notes": ["The spins are turned slightly, with all the electrons free to relax, and the energy is mapped on E = −Σ J e·e over pairs of unit vectors, so a positive J favours parallel spins.", "The model leaves out anisotropy, which can hold a collinear order against a small gain.", "The Curie–Weiss temperature is much rougher than an ordering temperature, and can have the wrong sign where couplings compete.", "A coupling's neighbours are the number of such pairs that an atom of its first site has, on average.", "An element's sites are numbered as they come in the structure.", "The values leave out spin–orbit coupling.", "The remaining notes are on the crystal's structure and ground state.", "The magnetic orders were compared without spin–orbit coupling, which is strong on Ta, and can change which is lowest."], "caution": "Some of these results are doubtful; see the notes after them.", "values": {"curie_temperature_K": null, "mean_field_temperature_K": null, "curie_weiss_temperature_K": 281, "model_keeps_the_order": false, "magnon_bandwidth_meV": null, "mean_spins_with_what_they_induce_μB": {"Ta1": 0.78, "Ta2": 0.79}, "chief_couplings": [{"pair": "Ta1–Ta1", "distance_Å": 3.46, "neighbours": 6, "J_meV": 29.1}, {"pair": "Ta1–Ta1", "distance_Å": 5.98, "neighbours": 6, "J_meV": -19.4}, {"pair": "Ta1–Ta1", "distance_Å": 6.91, "neighbours": 6, "J_meV": -3.9}, {"pair": "Ta1–Ta1", "distance_Å": 10.37, "neighbours": 6, "J_meV": 6.3}, {"pair": "Ta2–Ta2", "distance_Å": 3.46, "neighbours": 6, "J_meV": 30.1}, {"pair": "Ta2–Ta2", "distance_Å": 5.98, "neighbours": 6, "J_meV": -19.0}, {"pair": "Ta2–Ta2", "distance_Å": 6.91, "neighbours": 6, "J_meV": -4.3}, {"pair": "Ta1–Ta2", "distance_Å": 8.36, "neighbours": 6, "J_meV": 0.13}, {"pair": "Ta1–Ta2", "distance_Å": 8.8, "neighbours": 3, "J_meV": -0.39}, {"pair": "Ta1–Ta2", "distance_Å": 8.8, "neighbours": 3, "J_meV": 0.17}]}, "structure": {"cell": {"a": 3.455, "c": 25.879}, "sites": [["Ta", "2b", "1/3", "2/3", 0], ["Ta", "2b", "1/3", "2/3", 0.2493], ["Se", "2a", 0, 0, 0.0642], ["Se", "2a", 0, 0, 0.4355], ["Se", "2b", "1/3", "2/3", 0.685], ["Se", "2b", "1/3", "2/3", 0.8136]], "relaxed_in": "r²SCAN+rVV10", "starting_structure": "a calculated one from the Materials Project"}, "ground_state": {"method": "r²SCAN+rVV10", "program": "dft", "energy_above_hull_meV_per_atom": 0, "magnetic_order": "ferromagnetic", "kind_of_order_is_decided_in_this_method": false}, "notes_on_the_results": {"notes": ["In this calculation it is a metal.", "All of one atom's couplings add up to: Ta1 +70.6, Ta2 +74.8 meV. The model fades them out between 12 and 24 Å, and each sum is of the faded ones, though the chief couplings are given whole. Couplings that aren't listed change these sums markedly.", "Cooled in UppASD, the model ends in a spiral or canted state, 29 meV per spin below this order. That gain is 44.0% of the cooled state's energy. In that state the Ta1–Ta1 pairs at 5.98 Å that are parallel in this order have a mean cosine of −0.45, and the Ta2–Ta2 pairs at 5.98 Å that are parallel in this order have a mean cosine of −0.45.", "In a classical Monte Carlo (UppASD) the cooled state orders at 222 K, against 500 K in mean field. Since that state isn't the collinear order that was calculated, neither of its temperatures is given as a value. Couplings from small turns may not hold so far from the calculated order, so they suggest only that turning some spins would lower it. In one direction its order has next to no stiffness, since its layers or chains are hardly coupled or since couplings cancel, and a lone layer or chain of such spins never quite orders. So the Monte Carlo's figure is only an estimate: the temperature at which the order spreads across the finite sample that was simulated, or across one of its layers. Whether and where the real crystal orders would depend on its anisotropy and on quantum fluctuations, which are left out.", "The response is on a k-mesh of 392 points, with a smearing of 0.1 eV.", "A metal's distant couplings converge slowly. In our test on 142 metals of up to 16 atoms, by the force theorem, a k-mesh 1.5 times as fine, with the couplings faded out by 36 Å, changed the mean-field temperature by a median 1%. It changed those stiffnesses and magnon speeds that we would give as values by a median 3%, and one in ten by over 14%, and it reversed the order's stability against small turns in 9 of the metals.", "The remaining notes are on the crystal's structure and ground state.", "The magnetic order is undecided, since the lowest states are too close to rank with confidence. DFT often gives a metal weak moments that the real one lacks, so this one's may not be real.", "Spin–orbit coupling takes the ground state's density of states at the Fermi level from 0.45 to 0.61 per eV per atom. So large a change may come from a sharp peak, and is then unreliable.", "Spin–orbit coupling takes the ground state's largest spin moment from 0.41 to 0.27 μB."]}, "run_times": {"this_property": ["r²SCAN single point (12 atoms, 128 k-points, spin-polarised, light settings): 65 s on 4 vCPUs (AMD EPYC).", "r²SCAN single point with exchange couplings (12 atoms, 392 k-points, spin-polarised): 8.8 min on 60 vCPUs (Intel Xeon).", "UppASD, classical Heisenberg Monte Carlo temperature scan with the model's ground state (4 spins and 1,738 couplings per cell, supercells of some thousands of spins): 20 min on 2 vCPUs (Intel Xeon).", "Together these used 9.5 vCPU-hours."]}}